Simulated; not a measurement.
{"material": "amorphous Ba₀.₇B₀.₃O₁.₁₅ on Si", "family": "amorphous insulators on silicon, germanium and other cubic channels", "design": {"channel": "Si", "host": "Ba", "guest": "B", "share": 0.3, "nitrogen": 0}, "what": "one cell of amorphous Ba₀.₇B₀.₃O₁.₁₅", "formula": "Ba33B14O54", "method": "Quenched from the melt with the learned potential PET-MAD, which also gave the vibrations, and relaxed with its cell in r²SCAN (our DFT code). The gap with vibrations is from one snapshot, so its difference from the gap at rest is noisy. A gap is at Γ. It passes over one filled level for every 20 anions, and up to as many empty ones that are spread over fewer than ten atoms. The optical permittivity is from r²SCAN in VASP.", "check_against_measurements": {"summary": "This method failed its check, against internal photoemission from one group on 12 channels and photoemission from seven groups on silicon. Between channels, a change in the insulator's conduction edge over the channel's valence edge was 0.68 eV off (root mean square), where 0.5 was allowed and predicting no change gives 0.70. A change of insulator was 0.69 eV off for electrons, against 0.64, and 0.87 for holes, against 0.92. Without silica, both were about twice as far off as predicting no change. Against internal photoemission, the conduction edges of insulators other than silica lay 0.5 eV too low on silicon, on average, and 0.5 eV too high on germanium. Barriers for holes were 0.7 eV too high on average, and Al₂O₃'s and HfO₂'s on silicon 0.9 to 2.3 eV too high. Nine of the alloy channels weren't compared, SiGe among them. The channel's gap, which the barrier for electrons subtracts, is unchecked, as are the density, the permittivity and the bonds.", "properties": {}}, "caveats": ["By our own rule, a cell is partly crystallised if its cations' strongest Bragg peak is over half a perfect crystal's. Glassy ones have 0.15 to 0.4 of it, and some lie between.", "The hybrid's gaps of these glasses can miss those of real films by about 2 eV either way. Silica's is 9.9 eV against a measured 8.9 (Afanas'ev and Stesmans, 2000)."], "quench_ps": 14.1, "partly_crystallised": false, "density_g_cm3": 4.706, "optical_permittivity_zz": 3.138, "gap_ev": {"r2scan": 3.304, "hse06": 4.186, "dielectric_dependent_pbe0": 5.483, "dielectric_dependent_pbe0_with_vibrations": 5.259}, "cations": {"B": {"anions_around": 2.929, "median_bond_angstrom": 1.383}, "Ba": {"anions_around": 5.97, "median_bond_angstrom": 2.727}}, "largest_force_left_ev_angstrom": 0.153, "structure_from_learned_potential": {"lattice_angstrom": [[12.65, 0.0, 0.0], [0.0, 12.65, 0.0], [0.0, 0.0, 12.65]], "sites_fractional": [["B", 0.4745, 0.8505, 0.1005], ["Ba", 0.0393, 0.2914, 0.912], ["Ba", 0.9655, 0.896, 0.0641], ["O", 0.8915, 0.1338, 0.4701], ["Ba", 0.6937, 0.7151, 0.1684], ["O", 0.316, 0.997, 0.6445], ["O", 0.2745, 0.9226, 0.9319], ["Ba", 0.5222, 0.0906, 0.5787], ["O", 0.5732, 0.6888, 0.3868], ["Ba", 0.4799, 0.903, 0.3495], ["O", 0.9546, 0.9653, 0.8424], ["B", 0.0832, 0.7945, 0.2536], ["Ba", 0.3317, 0.2421, 0.3356], ["O", 0.9804, 0.7688, 0.2273], ["O", 0.0506, 0.1158, 0.7883], ["Ba", 0.7916, 0.4764, 0.7619], ["O", 0.3045, 0.8738, 0.4964], ["Ba", 0.4325, 0.8938, 0.8212], ["B", 0.3343, 0.5002, 0.5261], ["B", 0.6754, 0.7091, 0.4141], ["Ba", 0.4849, 0.6868, 0.5867], ["Ba", 0.5972, 0.1318, 0.212], ["O", 0.7282, 0.9477, 0.7733], ["O", 0.2894, 0.5147, 0.6212], ["O", 0.8167, 0.5661, 0.19], ["O", 0.2088, 0.357, 0.8382], ["O", 0.0711, 0.1347, 0.2358], ["Ba", 0.8657, 0.7864, 0.8201], ["B", 0.998, 0.061, 0.8685], ["O", 0.2937, 0.7517, 0.7176], ["Ba", 0.2359, 0.4078, 0.0672], ["Ba", 0.1425, 0.8884, 0.7823], ["B", 0.3306, 0.6721, 0.7815], ["O", 0.7854, 0.0072, 0.1759], ["Ba", 0.2947, 0.648, 0.2619], ["O", 0.8988, 0.631, 0.6972], ["B", 0.6629, 0.033, 0.7657], ["B", 0.3583, 0.9203, 0.5789], ["O", 0.628, 0.0519, 0.4008], ["Ba", 0.9711, 0.6017, 0.0555], ["O", 0.0092, 0.6134, 0.5471], ["O", 0.6335, 0.5443, 0.6233], ["B", 0.9695, 0.6752, 0.6276], ["O", 0.6867, 0.1177, 0.6981], ["O", 0.5108, 0.275, 0.4818], ["O", 0.5549, 0.5334, 0.1446], ["O", 0.0546, 0.2925, 0.1301], ["Ba", 0.8765, 0.0569, 0.6621], ["Ba", 0.7219, 0.4104, 0.1079], ["Ba", 0.2193, 0.1958, 0.6669], ["O", 0.5111, 0.9496, 0.1321], ["O", 0.5726, 0.043, 0.8267], ["Ba", 0.0971, 0.5288, 0.7571], ["Ba", 0.0267, 0.2543, 0.4048], ["Ba", 0.5529, 0.468, 0.3525], ["O", 0.9863, 0.0984, 0.9698], ["O", 0.1918, 0.1844, 0.4675], ["Ba", 0.6184, 0.2482, 0.8703], ["B", 0.6987, 0.5505, 0.5388], ["O", 0.3534, 0.051, 0.3088], ["O", 0.4654, 0.894, 0.5896], ["O", 0.6729, 0.3064, 0.2767], ["Ba", 0.3789, 0.4365, 0.797], ["O", 0.7393, 0.7774, 0.3606], ["Ba", 0.2776, 0.0085, 0.1131], ["O", 0.3989, 0.4426, 0.2041], ["O", 0.6942, 0.196, 0.033], ["Ba", 0.8755, 0.1701, 0.1239], ["O", 0.4149, 0.2853, 0.6464], ["B", 0.1164, 0.2125, 0.1728], ["B", 0.952, 0.304, 0.6601], ["O", 0.1285, 0.7556, 0.3455], ["B", 0.4603, 0.4809, 0.1213], ["O", 0.9566, 0.4702, 0.8908], ["Ba", 0.6809, 0.9549, 0.9983], ["O", 0.741, 0.4683, 0.4847], ["O", 0.0141, 0.7738, 0.6491], ["O", 0.0403, 0.3296, 0.6225], ["Ba", 0.7226, 0.2606, 0.462], ["O", 0.4397, 0.6572, 0.7884], ["O", 0.3465, 0.579, 0.4526], ["Ba", 0.18, 0.9927, 0.3848], ["O", 0.225, 0.2138, 0.1564], ["O", 0.7234, 0.6553, 0.4989], ["O", 0.2656, 0.6095, 0.8417], ["O", 0.0474, 0.7593, 0.9338], ["Ba", 0.8066, 0.9702, 0.3643], ["O", 0.428, 0.4715, 0.0173], ["O", 0.399, 0.8008, 0.1621], ["B", 0.4387, 0.3202, 0.548], ["O", 0.6604, 0.441, 0.9036], ["O", 0.7914, 0.7794, 0.0083], ["Ba", 0.5625, 0.61, 0.9413], ["O", 0.1693, 0.5797, 0.1289], ["O", 0.5175, 0.8051, 0.0106], ["O", 0.8637, 0.28, 0.7003], ["Ba", 0.9054, 0.6299, 0.3665], ["O", 0.3825, 0.4028, 0.4953], ["Ba", 0.1882, 0.7053, 0.5362], ["Ba", 0.2318, 0.7329, 0.0072], ["O", 0.1418, 0.8637, 0.1901]]}, "structure_after_r2scan": {"lattice_angstrom": [[12.889, -0.049, -0.209], [-0.049, 12.508, -0.145], [-0.209, -0.145, 12.146]], "sites_fractional": [["B", 0.4596, 0.8767, 0.0793], ["Ba", 0.0628, 0.266, 0.9381], ["Ba", 0.9744, 0.8958, 0.0875], ["O", 0.887, 0.139, 0.4717], ["Ba", 0.7136, 0.7378, 0.159], ["O", 0.2897, 0.9796, 0.6028], ["O", 0.2478, 0.9419, 0.9231], ["Ba", 0.4969, 0.0973, 0.5468], ["O", 0.5669, 0.7075, 0.3505], ["Ba", 0.4878, 0.9191, 0.3266], ["O", 0.9157, 0.9505, 0.8582], ["B", 0.0824, 0.8029, 0.2891], ["Ba", 0.3045, 0.2547, 0.3341], ["O", 0.9881, 0.851, 0.3079], ["O", 0.0197, 0.0954, 0.7992], ["Ba", 0.8348, 0.4882, 0.7749], ["O", 0.3092, 0.8403, 0.4621], ["Ba", 0.4002, 0.9128, 0.8052], ["B", 0.3444, 0.5072, 0.532], ["B", 0.662, 0.7057, 0.4024], ["Ba", 0.5002, 0.6956, 0.5704], ["Ba", 0.5695, 0.1788, 0.2097], ["O", 0.6935, 0.9609, 0.7493], ["O", 0.2684, 0.4936, 0.603], ["O", 0.8482, 0.6029, 0.1959], ["O", 0.2297, 0.3309, 0.8325], ["O", 0.0915, 0.1277, 0.2454], ["Ba", 0.799, 0.7855, 0.781], ["B", 0.9676, 0.0457, 0.883], ["O", 0.2632, 0.7292, 0.7503], ["Ba", 0.2826, 0.4095, 0.0406], ["Ba", 0.0943, 0.8561, 0.8019], ["B", 0.3305, 0.6511, 0.787], ["O", 0.7885, 0.9513, 0.1591], ["Ba", 0.2987, 0.6878, 0.2742], ["O", 0.9593, 0.6631, 0.7531], ["B", 0.6347, 0.0518, 0.7396], ["B", 0.3481, 0.9035, 0.5489], ["O", 0.6272, 0.0704, 0.3839], ["Ba", 0.0208, 0.5847, 0.0738], ["O", 0.0079, 0.5909, 0.5791], ["O", 0.689, 0.6276, 0.6631], ["B", 0.9807, 0.6785, 0.6445], ["O", 0.6672, 0.1337, 0.672], ["O", 0.4975, 0.2942, 0.446], ["O", 0.5804, 0.5091, 0.1228], ["O", 0.0171, 0.2862, 0.1699], ["Ba", 0.8587, 0.0526, 0.6627], ["Ba", 0.7729, 0.4282, 0.112], ["Ba", 0.2126, 0.1815, 0.6762], ["O", 0.5002, 0.977, 0.1102], ["O", 0.5458, 0.0657, 0.798], ["Ba", 0.1171, 0.5054, 0.7618], ["Ba", 0.0156, 0.268, 0.4096], ["Ba", 0.5709, 0.4676, 0.3374], ["O", 0.9672, 0.0872, 0.9892], ["O", 0.1798, 0.1977, 0.4748], ["Ba", 0.6258, 0.2682, 0.8752], ["B", 0.7054, 0.5646, 0.5721], ["O", 0.3528, 0.0704, 0.3211], ["O", 0.4532, 0.8945, 0.578], ["O", 0.7078, 0.3189, 0.2813], ["Ba", 0.3935, 0.418, 0.772], ["O", 0.7378, 0.7793, 0.3919], ["Ba", 0.2598, 0.0195, 0.1163], ["O", 0.4585, 0.3716, 0.1713], ["O", 0.6913, 0.1826, 0.0383], ["Ba", 0.8504, 0.1522, 0.1497], ["O", 0.4044, 0.2731, 0.612], ["B", 0.099, 0.2159, 0.1796], ["B", 0.9489, 0.2878, 0.6808], ["O", 0.1064, 0.7072, 0.3395], ["B", 0.5092, 0.4289, 0.0911], ["O", 0.9952, 0.4482, 0.912], ["Ba", 0.6637, 0.9633, 0.9792], ["O", 0.7339, 0.4616, 0.5672], ["O", 0.9856, 0.7806, 0.6029], ["O", 0.0365, 0.3128, 0.6463], ["Ba", 0.7221, 0.2572, 0.482], ["O", 0.4325, 0.6474, 0.7564], ["O", 0.3471, 0.582, 0.4528], ["Ba", 0.1731, 0.0013, 0.4034], ["O", 0.1925, 0.2351, 0.1277], ["O", 0.6828, 0.6129, 0.4658], ["O", 0.2958, 0.5769, 0.8609], ["O", 0.063, 0.7555, 0.9781], ["Ba", 0.8074, 0.9684, 0.3651], ["O", 0.4821, 0.4093, 0.9807], ["O", 0.3899, 0.8315, 0.1504], ["B", 0.4479, 0.3343, 0.5351], ["O", 0.7073, 0.4495, 0.9087], ["O", 0.7207, 0.7501, 0.9558], ["Ba", 0.5788, 0.6099, 0.92], ["O", 0.2194, 0.5757, 0.1222], ["O", 0.4871, 0.8242, 0.9843], ["O", 0.8598, 0.2703, 0.7161], ["Ba", 0.9126, 0.6636, 0.3953], ["O", 0.441, 0.4484, 0.5439], ["Ba", 0.185, 0.6909, 0.5417], ["Ba", 0.2572, 0.7391, 0.9995], ["O", 0.154, 0.8522, 0.2231]]}, "run_times": ["r²SCAN and HSE06 on the channel's crystal in our DFT code (8 atoms): 26 s on 16 vCPUs (Intel Xeon).", "melt, quench and vibrations of the glass with PET-MAD, 6 runs (101 atoms): 914 to 1,956 s each on 4 vCPUs (AMD EPYC, Intel Xeon).", "r²SCAN relaxation of the glass in our DFT code, 6 runs (101 atoms): 551 to 1,514 s each on 16 vCPUs (Intel Xeon).", "levels of the glass in our DFT code, once with HSE06 and twice with dielectric-dependent PBE0, 6 runs (101 atoms): 337 to 526 s each on 16 vCPUs (Intel Xeon).", "melt and quench of the insulator on the channel with PET-MAD, 10 runs (218 atoms): 871 to 1,357 s each on 16 vCPUs (AMD EPYC).", "r²SCAN relaxation of the stack in our DFT code, 10 runs (218 atoms): 170 to 433 s each on 16 vCPUs (AMD EPYC, Intel Xeon)."]}